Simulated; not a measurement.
{"formula": "TaAgZn2", "space_group": "P4/mmm", "property": "relaxed structure and formation energy", "method": {"name": "r²SCAN", "program": "dft", "known_error": "On alloys and other crystals with few anions or none in our tests, it missed measured formation enthalpies by 0.05 eV per atom and volumes by 1.5% on average. Its competing phases and elements may have used any of our builds. Put on one zero, their energies agreed within 0.13 meV per atom in nine of ten, but about one magnetic run in fifty ended in another state."}, "notes": ["A learned potential took the relaxation's first steps, and DFT finished it. No distortion of lower symmetry was looked for, except any that an order of spins or orbitals brings, so the crystal may be unstable against one.", "The values with spin–orbit coupling rest on a further run, with no atom moved. All the others leave it out.", "The hull is built from a list of measured and predicted phases of these elements, in the same method. Most of those were relaxed by a learned potential and then loosely by DFT, which in a few left the potential's cell as it was.", "In our tests the cohesive energies of 22 transition metals missed by 0.4 eV per atom on average, and a compound carries its elements' errors in proportion.", "The states at the Fermi level are averaged over about 0.1 eV.", "The formation energy is relative to bcc Ta, fcc Ag and hcp Zn.", "Our list of phases has no other structure of this formula, so none was compared."], "structure": {"cell": {"a": 2.849, "c": 7.699}, "sites": [["Ta", "1a", 0, 0, 0], ["Ag", "1b", 0, 0, 0.5], ["Zn", "2h", 0.5, 0.5, 0.2551]], "relaxed_in": "r²SCAN", "before_relaxation": {"source": "a calculated one from the Alexandria database", "space_group": "P4/mmm", "cell": {"a": 2.874, "c": 7.814}, "sites": [["Ta", "1a", 0, 0, 0], ["Ag", "1b", 0, 0, 0.5], ["Zn", "2h", 0.5, 0.5, 0.253]]}}, "values": {"formation_energy_eV_per_atom": -0.04, "energy_above_hull_meV_per_atom": 80, "cohesive_energy_eV_per_atom": 3.48, "band_gap_eV": 0.0, "states_at_fermi_level_per_eV_per_atom": 0.32, "unenhanced_sommerfeld_coefficient_mJ_per_K2_per_mol_of_atoms": 0.75, "density_g_per_cm3": 11.15, "volume_Å3_per_atom": 15.62, "magnetic_order": "none", "formation_energy_with_spin_orbit_eV_per_atom": -0.039, "band_gap_with_spin_orbit_eV": 0.0, "states_at_fermi_level_with_spin_orbit_per_eV_per_atom": 0.31, "dimensions_of_bonding": 3, "is_polar": false, "nearest_neighbours_Å": {"Ag–Zn": 2.76, "Ta–Zn": 2.81}, "neighbours": {"Ta": "8 Zn at 2.81 Å and 4 Ta at 2.85 Å [cuboctahedron]", "Ag": "8 Zn at 2.76 Å and 4 Ag at 2.85 Å [cuboctahedron]", "Zn": "4 Ag at 2.76 Å, 4 Ta at 2.81 Å and 4 Zn at 2.85 Å [cuboctahedron]"}, "shortest_distances_of_other_pairs_Å": {"Ta–Ag": 3.85}, "lowest_mixture_of_other_formulas": [{"formula": "TaZn2", "space_group": "P6_3/mmc", "share_of_atoms": 0.75, "formation_energy_eV_per_atom": -0.16, "structure_is_from": "the Materials Project"}, {"formula": "Ag", "share_of_atoms": 0.25}], "energy_above_that_mixture_meV_per_atom": 80}, "notes_on_the_results": {"notes": ["No lower state came from starting with parallel or opposed spins."]}, "run_times": {"relaxation_and_ground_state": ["The learned potential PET-MAD, first guess at the structure, which DFT may not use (4 atoms): 11 s on 4 vCPUs (Intel Xeon).", "r²SCAN single point, 10 runs: from 4 s (4 atoms, 486 k-points, light settings) to 19 s (8 atoms, 288 k-points, spin-polarised, light settings) on 4 vCPUs (AMD EPYC), summing to 91 s.", "r²SCAN relaxation (4 atoms, 588 k-points, 5 steps): 13 s on 4 vCPUs (AMD EPYC).", "r²SCAN relaxation (4 atoms, 3,380 k-points, 6 steps): 13 s on 16 vCPUs (AMD EPYC).", "r²SCAN single point with band energies (4 atoms, 726 k-points, bands at 288 k-points): 7 s on 4 vCPUs (AMD EPYC).", "r²SCAN single point with density of states (4 atoms, 2,250 k-points): 11 s on 4 vCPUs (AMD EPYC).", "r²SCAN+SOC single point with density of states (4 atoms, 2,250 k-points): 14 s on 16 vCPUs (AMD EPYC).", "Together these used 16 vCPU-minutes."]}}